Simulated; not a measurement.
{"material": "amorphous Y₀.₅Zr₀.₅O₁.₅N₀.₁₇ on GaN", "family": "amorphous insulators on GaN and silicon carbide", "design": {"channel": "GaN", "host": "Zr", "guest": "Y", "share": 0.5, "nitrogen": 0.1}, "what": "one periodic stack of partly crystallised Y₀.₅Zr₀.₅O₁.₅N₀.₁₇ and GaN(0001), with two interfaces", "formula": "Ga120Y20Zr20H18N128O67", "method": "Quenched from the melt with the learned potential PET-MAD, and partly relaxed in r²SCAN with the channel's inner planes held. The barriers use this stack's line-up, HSE06 edges for the channel, and dielectric-dependent PBE0 edges for the vibrating glass. The channel is two mirrored halves, whose backs are capped with hydrogen and face each other across a gap.", "check_against_measurements": {"summary": "Barriers for holes were compared with 18 photoemission values from three groups, mostly of simple oxides on GaN. A change of insulator within one group's values was 0.63 eV off, against 1.03 eV for predicting no change, but among the metal oxides alone it was hardly better than predicting no change. Barriers for electrons failed the same check (1.6 eV off, no better than no change), and oxynitrides, the interface's own dipole and the other properties are unchecked.", "properties": {"barrier for holes": {"bar": "missed, with an error in a change of 0.63 eV, where 0.5 was allowed and predicting no change gives 1.03", "least_change_taken_as_resolved": "0.65 eV"}}, "failed": {"barrier for electrons": "an error in a change of 1.63 eV, against a bar of 0.50 and 1.60 for predicting no change"}}, "known_limit": "Against 12 measured cases on GaN and SiC, ten of this method's conduction edges were within about 0.8 eV, as often high as low. MgO's was about 3 eV too low, and that of an oxide of Al and Ti 1.5 eV too high. So a change in the barrier for electrons between insulators was no better than predicting none.", "caveats": ["By our own rule, a cell is partly crystallised if its cations' strongest Bragg peak is over half a perfect crystal's. Glassy ones have 0.15 to 0.4 of it, and some lie between.", "The hybrid's gaps of these glasses can miss those of real films by about 2 eV either way. Silica's is 9.9 eV against a measured 8.9 (Afanas'ev and Stesmans, 2000), and MgO's barriers on GaN are 2.3 eV for holes and 0.1 for electrons, against a measured 1.2 and 2.8 (Supardan and colleagues, 2019)."], "against_photoemission": "This very pair wasn't compared. In the check's ZrO₂ on GaN, the insulator's conduction edge over the channel's valence edge is 0.32 eV below one group's measured value, and the barrier for holes is 0.75 eV above one group's measured value. Nitrogen moves the valence edge, and this design may miss by another amount.", "quench_ps": 13.8, "partly_crystallised": true, "strongest_bragg_peak_of_the_cations": 0.501, "barriers_ev": {"electrons": 1.004, "holes": 0.775}, "r2scan_gap_at_one_k_point_ev": 2.134, "largest_force_left_ev_angstrom": 0.069, "structure_from_learned_potential": {"lattice_angstrom": [[9.567, 5.524, 0.0], [-9.567, 5.524, 0.0], [0.0, 0.0, 45.293]], "sites_fractional": [["Ga", 0.9966, 0.4973, 0.6186], ["Ga", 0.1618, 0.8276, 0.621], ["Ga", 0.9971, 0.9974, 0.6184], ["Ga", 0.1637, 0.3293, 0.6183], ["Ga", 0.3294, 0.6611, 0.6177], ["Ga", 0.3295, 0.1604, 0.6196], ["Ga", 0.5037, 0.5024, 0.6197], ["Ga", 0.6667, 0.8324, 0.6195], ["Ga", 0.4981, 0.9987, 0.6198], ["Ga", 0.6588, 0.3259, 0.6199], ["Ga", 0.8326, 0.6616, 0.6176], ["Ga", 0.8321, 0.1626, 0.6192], ["N", 0.1629, 0.663, 0.6048], ["N", 0.3292, 0.9949, 0.6055], ["N", 0.1654, 0.164, 0.6051], ["N", 0.3335, 0.4959, 0.6054], ["N", 0.4983, 0.8306, 0.6061], ["N", 0.4954, 0.3307, 0.606], ["N", 0.6671, 0.666, 0.6048], ["N", 0.8314, 0.9976, 0.6048], ["N", 0.6652, 0.1624, 0.6053], ["N", 0.8279, 0.4917, 0.6051], ["N", 0.9981, 0.8307, 0.6051], ["N", 0.9982, 0.3312, 0.6051], ["Ga", 0.166, 0.6667, 0.5619], ["Ga", 0.3327, 0.9991, 0.5624], ["Ga", 0.1669, 0.1663, 0.562], ["Ga", 0.3338, 0.4994, 0.562], ["Ga", 0.5002, 0.8335, 0.5624], ["Ga", 0.4994, 0.333, 0.5625], ["Ga", 0.6666, 0.6667, 0.5619], ["Ga", 0.8331, 0.9997, 0.5619], ["Ga", 0.6665, 0.1661, 0.5623], ["Ga", 0.8325, 0.4985, 0.5619], ["Ga", 0.0003, 0.8332, 0.5621], ["Ga", 0.9997, 0.3331, 0.562], ["N", 0.0, 0.5, 0.548], ["N", 0.1667, 0.8333, 0.548], ["N", 0.0, 0.0, 0.548], ["N", 0.1667, 0.3333, 0.548], ["N", 0.3333, 0.6667, 0.548], ["N", 0.3333, 0.1667, 0.548], ["N", 0.5, 0.5, 0.548], ["N", 0.6667, 0.8333, 0.548], ["N", 0.5, 0.0, 0.548], ["N", 0.6667, 0.3333, 0.548], ["N", 0.8333, 0.6667, 0.548], ["N", 0.8333, 0.1667, 0.548], ["Ga", 0.0, 0.5, 0.5048], ["Ga", 0.1667, 0.8333, 0.5048], ["Ga", 0.0, 0.0, 0.5048], ["Ga", 0.1667, 0.3333, 0.5048], ["Ga", 0.3333, 0.6667, 0.5048], ["Ga", 0.3333, 0.1667, 0.5048], ["Ga", 0.5, 0.5, 0.5048], ["Ga", 0.6667, 0.8333, 0.5048], ["Ga", 0.5, 0.0, 0.5048], ["Ga", 0.6667, 0.3333, 0.5048], ["Ga", 0.8333, 0.6667, 0.5048], ["Ga", 0.8333, 0.1667, 0.5048], ["N", 0.1667, 0.6667, 0.4907], ["N", 0.3333, 1.0, 0.4907], ["N", 0.1667, 0.1667, 0.4907], ["N", 0.3333, 0.5, 0.4907], ["N", 0.5, 0.8333, 0.4907], ["N", 0.5, 0.3333, 0.4907], ["N", 0.6667, 0.6667, 0.4907], ["N", 0.8333, 1.0, 0.4907], ["N", 0.6667, 0.1667, 0.4907], ["N", 0.8333, 0.5, 0.4907], ["N", 0.0, 0.8333, 0.4907], ["N", 1.0, 0.3333, 0.4907], ["Ga", 0.1667, 0.6667, 0.4474], ["Ga", 0.3333, 1.0, 0.4474], ["Ga", 0.1667, 0.1667, 0.4474], ["Ga", 0.3333, 0.5, 0.4474], ["Ga", 0.5, 0.8333, 0.4474], ["Ga", 0.5, 0.3333, 0.4474], ["Ga", 0.6667, 0.6667, 0.4474], ["Ga", 0.8333, 1.0, 0.4474], ["Ga", 0.6667, 0.1667, 0.4474], ["Ga", 0.8333, 0.5, 0.4474], ["Ga", 0.0, 0.8333, 0.4474], ["Ga", 1.0, 0.3333, 0.4474], ["N", 0.0, 0.5, 0.4333], ["N", 0.1667, 0.8333, 0.4333], ["N", 0.0, 0.0, 0.4333], ["N", 0.1667, 0.3333, 0.4333], ["N", 0.3333, 0.6667, 0.4333], ["N", 0.3333, 0.1667, 0.4333], ["N", 0.5, 0.5, 0.4333], ["N", 0.6667, 0.8333, 0.4333], ["N", 0.5, 0.0, 0.4333], ["N", 0.6667, 0.3333, 0.4333], ["N", 0.8333, 0.6667, 0.4333], ["N", 0.8333, 0.1667, 0.4333], ["Ga", 0.0, 0.5, 0.3901], ["Ga", 0.1667, 0.8333, 0.3901], ["Ga", 0.0, 0.0, 0.3901], ["Ga", 0.1667, 0.3333, 0.3901], ["Ga", 0.3333, 0.6667, 0.3901], ["Ga", 0.3333, 0.1667, 0.3901], ["Ga", 0.5, 0.5, 0.3901], ["Ga", 0.6667, 0.8333, 0.3901], ["Ga", 0.5, 0.0, 0.3901], ["Ga", 0.6667, 0.3333, 0.3901], ["Ga", 0.8333, 0.6667, 0.3901], ["Ga", 0.8333, 0.1667, 0.3901], ["N", 0.1667, 0.6667, 0.376], ["N", 0.3333, 1.0, 0.376], ["N", 0.1667, 0.1667, 0.376], ["N", 0.3333, 0.5, 0.376], ["N", 0.5, 0.8333, 0.376], ["N", 0.5, 0.3333, 0.376], ["N", 0.6667, 0.6667, 0.376], ["N", 0.8333, 1.0, 0.376], ["N", 0.6667, 0.1667, 0.376], ["N", 0.8333, 0.5, 0.376], ["N", 0.0, 0.8333, 0.376], ["N", 1.0, 0.3333, 0.376], ["H", 0.3333, 1.0, 0.3535], ["H", 0.1667, 0.1667, 0.3535], ["H", 0.3333, 0.5, 0.3535], ["H", 0.5, 0.8333, 0.3535], ["H", 0.6667, 0.6667, 0.3535], ["H", 0.6667, 0.1667, 0.3535], ["H", 0.8333, 0.5, 0.3535], ["H", 0.0, 0.8333, 0.3535], ["H", 1.0, 0.3333, 0.3535], ["Ga", 0.0036, 0.5063, 0.9969], ["Ga", 0.1691, 0.8365, 0.0033], ["Ga", 0.0071, 0.0071, 0.0005], ["Ga", 0.1709, 0.339, 0.9965], ["Ga", 0.3395, 0.6722, 0.9993], ["Ga", 0.3395, 0.1671, 0.9977], ["Ga", 0.5023, 0.503, 0.9987], ["Ga", 0.6734, 0.8384, 0.0012], ["Ga", 0.5066, 0.0047, 0.0011], ["Ga", 0.6725, 0.3367, 0.0016], ["Ga", 0.8293, 0.6637, 0.0018], ["Ga", 0.8361, 0.1684, 0.9979], ["N", 0.1713, 0.668, 0.0139], ["N", 0.3391, 0.0042, 0.0148], ["N", 0.1754, 0.1743, 0.013], ["N", 0.3359, 0.5028, 0.0129], ["N", 0.505, 0.837, 0.0141], ["N", 0.5029, 0.3364, 0.013], ["N", 0.6654, 0.668, 0.0147], ["N", 0.8388, 0.0054, 0.0142], ["N", 0.6729, 0.17, 0.0146], ["N", 0.8395, 0.5023, 0.0149], ["N", 0.9976, 0.8351, 0.0143], ["N", 0.0028, 0.337, 0.0114], ["Ga", 0.167, 0.6655, 0.0571], ["Ga", 0.3348, 0.0017, 0.0576], ["Ga", 0.1687, 0.1687, 0.0565], ["Ga", 0.3334, 0.4999, 0.0564], ["Ga", 0.5002, 0.8334, 0.0573], ["Ga", 0.4998, 0.3336, 0.0567], ["Ga", 0.666, 0.6664, 0.0576], ["Ga", 0.8342, 0.0013, 0.0572], ["Ga", 0.6681, 0.167, 0.0574], ["Ga", 0.835, 0.5001, 0.0575], ["Ga", 0.9991, 0.8338, 0.0576], ["Ga", 0.0007, 0.334, 0.0557], ["N", 0.0, 0.5, 0.0715], ["N", 0.1667, 0.8333, 0.0715], ["N", 0.0, 0.0, 0.0715], ["N", 0.1667, 0.3333, 0.0715], ["N", 0.3333, 0.6667, 0.0715], ["N", 0.3333, 0.1667, 0.0715], ["N", 0.5, 0.5, 0.0715], ["N", 0.6667, 0.8333, 0.0715], ["N", 0.5, 0.0, 0.0715], ["N", 0.6667, 0.3333, 0.0715], ["N", 0.8333, 0.6667, 0.0715], ["N", 0.8333, 0.1667, 0.0715], ["Ga", 0.0, 0.5, 0.1147], ["Ga", 0.1667, 0.8333, 0.1147], ["Ga", 0.0, 0.0, 0.1147], ["Ga", 0.1667, 0.3333, 0.1147], ["Ga", 0.3333, 0.6667, 0.1147], ["Ga", 0.3333, 0.1667, 0.1147], ["Ga", 0.5, 0.5, 0.1147], ["Ga", 0.6667, 0.8333, 0.1147], ["Ga", 0.5, 0.0, 0.1147], ["Ga", 0.6667, 0.3333, 0.1147], ["Ga", 0.8333, 0.6667, 0.1147], ["Ga", 0.8333, 0.1667, 0.1147], ["N", 0.1667, 0.6667, 0.1288], ["N", 0.3333, 1.0, 0.1288], ["N", 0.1667, 0.1667, 0.1288], ["N", 0.3333, 0.5, 0.1288], ["N", 0.5, 0.8333, 0.1288], ["N", 0.5, 0.3333, 0.1288], ["N", 0.6667, 0.6667, 0.1288], ["N", 0.8333, 1.0, 0.1288], ["N", 0.6667, 0.1667, 0.1288], ["N", 0.8333, 0.5, 0.1288], ["N", 0.0, 0.8333, 0.1288], ["N", 1.0, 0.3333, 0.1288], ["Ga", 0.1667, 0.6667, 0.172], ["Ga", 0.3333, 1.0, 0.172], ["Ga", 0.1667, 0.1667, 0.172], ["Ga", 0.3333, 0.5, 0.172], ["Ga", 0.5, 0.8333, 0.172], ["Ga", 0.5, 0.3333, 0.172], ["Ga", 0.6667, 0.6667, 0.172], ["Ga", 0.8333, 1.0, 0.172], ["Ga", 0.6667, 0.1667, 0.172], ["Ga", 0.8333, 0.5, 0.172], ["Ga", 0.0, 0.8333, 0.172], ["Ga", 1.0, 0.3333, 0.172], ["N", 0.0, 0.5, 0.1862], ["N", 0.1667, 0.8333, 0.1862], ["N", 0.0, 0.0, 0.1862], ["N", 0.1667, 0.3333, 0.1862], ["N", 0.3333, 0.6667, 0.1862], ["N", 0.3333, 0.1667, 0.1862], ["N", 0.5, 0.5, 0.1862], ["N", 0.6667, 0.8333, 0.1862], ["N", 0.5, 0.0, 0.1862], ["N", 0.6667, 0.3333, 0.1862], ["N", 0.8333, 0.6667, 0.1862], ["N", 0.8333, 0.1667, 0.1862], ["Ga", 0.0, 0.5, 0.2294], ["Ga", 0.1667, 0.8333, 0.2294], ["Ga", 0.0, 0.0, 0.2294], ["Ga", 0.1667, 0.3333, 0.2294], ["Ga", 0.3333, 0.6667, 0.2294], ["Ga", 0.3333, 0.1667, 0.2294], ["Ga", 0.5, 0.5, 0.2294], ["Ga", 0.6667, 0.8333, 0.2294], ["Ga", 0.5, 0.0, 0.2294], ["Ga", 0.6667, 0.3333, 0.2294], ["Ga", 0.8333, 0.6667, 0.2294], ["Ga", 0.8333, 0.1667, 0.2294], ["N", 0.1667, 0.6667, 0.2435], ["N", 0.3333, 1.0, 0.2435], ["N", 0.1667, 0.1667, 0.2435], ["N", 0.3333, 0.5, 0.2435], ["N", 0.5, 0.8333, 0.2435], ["N", 0.5, 0.3333, 0.2435], ["N", 0.6667, 0.6667, 0.2435], ["N", 0.8333, 1.0, 0.2435], ["N", 0.6667, 0.1667, 0.2435], ["N", 0.8333, 0.5, 0.2435], ["N", 0.0, 0.8333, 0.2435], ["N", 1.0, 0.3333, 0.2435], ["H", 0.3333, 1.0, 0.266], ["H", 0.1667, 0.1667, 0.266], ["H", 0.3333, 0.5, 0.266], ["H", 0.5, 0.8333, 0.266], ["H", 0.6667, 0.6667, 0.266], ["H", 0.6667, 0.1667, 0.266], ["H", 0.8333, 0.5, 0.266], ["H", 0.0, 0.8333, 0.266], ["H", 1.0, 0.3333, 0.266], ["Zr", 0.8557, 0.9985, 0.9327], ["Zr", 0.95, 0.6032, 0.8019], ["O", 0.4829, 0.9977, 0.6606], ["O", 0.8303, 0.0042, 0.7206], ["Zr", 0.5296, 0.6924, 0.9343], ["O", 0.5254, 0.5219, 0.6613], ["O", 0.4631, 0.3603, 0.8443], ["O", 0.7835, 0.1799, 0.8976], ["Y", 0.84, 0.4009, 0.8797], ["Zr", 0.6992, 0.6888, 0.6824], ["Zr", 0.1682, 0.8592, 0.8699], ["O", 0.7662, 0.9352, 0.8437], ["Zr", 0.7858, 0.2752, 0.809], ["Y", 0.4556, 0.191, 0.8732], ["Y", 0.3473, 0.3482, 0.6851], ["O", 0.6759, 0.8765, 0.902], ["N", 0.9476, 0.8102, 0.7065], ["N", 0.2902, 0.5048, 0.8376], ["Zr", 0.9622, 0.1236, 0.6902], ["O", 0.7743, 0.4229, 0.7795], ["O", 0.1463, 0.6459, 0.7105], ["O", 0.3637, 0.6816, 0.9579], ["O", 0.8065, 0.4566, 0.8343], ["O", 0.005, 0.1325, 0.9009], ["Y", 0.8044, 0.3118, 0.6857], ["O", 0.1714, 0.7559, 0.9055], ["O", 0.0156, 0.0447, 0.9602], ["O", 0.026, 0.4644, 0.7989], ["O", 0.987, 0.4903, 0.6609], ["O", 0.5091, 0.0247, 0.8995], ["O", 0.8005, 0.6249, 0.9617], ["O", 0.9073, 0.8557, 0.917], ["Y", 0.6296, 0.4912, 0.8107], ["O", 0.4516, 0.8281, 0.7304], ["O", 0.0197, 0.5381, 0.9563], ["N", 0.2978, 0.9733, 0.7155], ["O", 0.1496, 0.1518, 0.709], ["N", 0.6279, 0.3149, 0.9043], ["N", 0.1313, 0.7223, 0.829], ["Y", 0.5873, 0.7765, 0.8157], ["O", 0.8307, 0.6955, 0.7955], ["Zr", 0.638, 0.348, 0.7426], ["Y", 0.1988, 0.1922, 0.9308], ["Y", 0.0706, 0.3779, 0.7565], ["N", 0.6425, 0.1882, 0.7207], ["O", 0.6139, 0.6371, 0.8456], ["O", 0.3104, 0.991, 0.7793], ["Zr", 0.6567, 0.0105, 0.8726], ["O", 0.481, 0.3123, 0.7788], ["O", 0.1187, 0.1782, 0.8314], ["Zr", 0.665, 0.48, 0.9314], ["Zr", 0.2311, 0.6206, 0.8125], ["O", 0.0725, 0.7436, 0.7687], ["O", 0.8228, 0.6346, 0.6583], ["Y", 0.6749, 0.0262, 0.7476], ["O", 0.3038, 0.6383, 0.6584], ["O", 0.2968, 0.486, 0.7126], ["O", 0.3092, 0.0154, 0.8395], ["O", 0.3208, 0.1522, 0.6614], ["Y", 0.3422, 0.8187, 0.6854], ["Zr", 0.0769, 0.2744, 0.8689], ["Y", 0.442, 0.626, 0.7466], ["Zr", 0.6616, 0.1767, 0.9334], ["O", 0.7239, 0.8964, 0.7786], ["O", 0.1633, 0.8489, 0.9635], ["O", 0.5189, 0.0204, 0.9601], ["O", 0.0042, 0.8596, 0.8533], ["O", 0.0063, 0.0146, 0.6592], ["O", 0.1591, 0.3321, 0.6599], ["O", 0.8043, 0.4843, 0.7137], ["Zr", 0.4277, 0.5152, 0.8716], ["O", 0.0528, 0.426, 0.8876], ["O", 0.6291, 0.2871, 0.6598], ["O", 0.4969, 0.5752, 0.7892], ["O", 0.9939, 0.3182, 0.7094], ["N", 0.4617, 0.2935, 0.7172], ["O", 0.1837, 0.3586, 0.955], ["Y", 0.331, 0.9568, 0.9344], ["O", 0.0332, 0.0002, 0.7758], ["O", 0.4026, 0.8142, 0.7911], ["O", 0.6137, 0.1184, 0.7857], ["O", 0.8151, 0.1481, 0.9563], ["Y", 0.7944, 0.7711, 0.8767], ["O", 0.5164, 0.5203, 0.9569], ["Zr", 0.9722, 0.6533, 0.6905], ["O", 0.3401, 0.152, 0.9567], ["Y", 0.9156, 0.0689, 0.808], ["O", 0.2369, 0.6022, 0.7652], ["O", 0.4945, 0.8819, 0.8431], ["O", 0.21, 0.3064, 0.7669], ["Y", 0.8538, 0.8266, 0.7512], ["O", 0.6155, 0.1627, 0.8418], ["Y", 0.9883, 0.7184, 0.9364], ["Zr", 0.1359, 0.9679, 0.6872], ["O", 0.8749, 0.2015, 0.7767], ["O", 0.8965, 0.2305, 0.8394], ["Y", 0.1767, 0.5291, 0.9291], ["O", 0.5992, 0.5915, 0.9037], ["O", 0.2564, 0.041, 0.8972], ["O", 0.6778, 0.3341, 0.9607], ["O", 0.8461, 0.1637, 0.6601], ["Y", 0.2844, 0.1606, 0.7498], ["Zr", 0.4766, 0.1441, 0.691], ["Y", 0.3084, 0.344, 0.8096], ["O", 0.8423, 0.5815, 0.9012], ["Y", 0.1187, 0.921, 0.8072], ["O", 0.6453, 0.6769, 0.7252], ["Zr", 0.2711, 0.8168, 0.753], ["Zr", 0.1554, 0.4886, 0.6848], ["N", 0.1426, 0.8131, 0.6624], ["Zr", 0.4558, 0.0011, 0.8138], ["O", 0.6806, 0.8258, 0.6601], ["O", 0.2731, 0.3292, 0.8892], ["O", 0.688, 0.8445, 0.9597], ["O", 0.38, 0.6241, 0.9013]]}, "structure_after_r2scan": {"lattice_angstrom": [[9.567, 5.524, 0.0], [-9.567, 5.524, 0.0], [0.0, 0.0, 45.293]], "sites_fractional": [["Ga", 0.9967, 0.4972, 0.619], ["Ga", 0.1617, 0.8276, 0.6216], ["Ga", 0.997, 0.9967, 0.6191], ["Ga", 0.1628, 0.3288, 0.6187], ["Ga", 0.3289, 0.6608, 0.618], ["Ga", 0.3294, 0.1601, 0.6198], ["Ga", 0.502, 0.5008, 0.6194], ["Ga", 0.6659, 0.8323, 0.6198], ["Ga", 0.4981, 0.9986, 0.6199], ["Ga", 0.6589, 0.3257, 0.6201], ["Ga", 0.8328, 0.6618, 0.6181], ["Ga", 0.8319, 0.1621, 0.6196], ["N", 0.1626, 0.6628, 0.605], ["N", 0.3296, 0.995, 0.6057], ["N", 0.165, 0.1637, 0.6053], ["N", 0.3325, 0.4954, 0.6054], ["N", 0.4977, 0.8302, 0.6061], ["N", 0.4954, 0.3302, 0.6059], ["N", 0.6669, 0.6657, 0.6051], ["N", 0.8314, 0.9972, 0.6051], ["N", 0.6656, 0.1626, 0.6055], ["N", 0.8281, 0.4923, 0.6054], ["N", 0.9977, 0.8306, 0.6053], ["N", 0.9977, 0.331, 0.6053], ["Ga", 0.1658, 0.6668, 0.5622], ["Ga", 0.3325, 0.999, 0.5626], ["Ga", 0.1668, 0.1663, 0.5622], ["Ga", 0.3334, 0.4992, 0.5621], ["Ga", 0.5001, 0.8335, 0.5625], ["Ga", 0.4993, 0.3328, 0.5625], ["Ga", 0.6668, 0.6668, 0.5621], ["Ga", 0.8332, 0.9998, 0.5622], ["Ga", 0.6666, 0.1661, 0.5624], ["Ga", 0.8325, 0.4986, 0.5622], ["Ga", 0.0003, 0.8333, 0.5623], ["Ga", 0.9996, 0.3331, 0.5622], ["N", 0.0, 0.5, 0.548], ["N", 0.1667, 0.8333, 0.548], ["N", 0.0, 0.0, 0.548], ["N", 0.1667, 0.3333, 0.548], ["N", 0.3333, 0.6667, 0.548], ["N", 0.3333, 0.1667, 0.548], ["N", 0.5, 0.5, 0.548], ["N", 0.6667, 0.8333, 0.548], ["N", 0.5, 0.0, 0.548], ["N", 0.6667, 0.3333, 0.548], ["N", 0.8333, 0.6667, 0.548], ["N", 0.8333, 0.1667, 0.548], ["Ga", 0.0, 0.5, 0.5048], ["Ga", 0.1667, 0.8333, 0.5048], ["Ga", 0.0, 0.0, 0.5048], ["Ga", 0.1667, 0.3333, 0.5048], ["Ga", 0.3333, 0.6667, 0.5048], ["Ga", 0.3333, 0.1667, 0.5048], ["Ga", 0.5, 0.5, 0.5048], ["Ga", 0.6667, 0.8333, 0.5048], ["Ga", 0.5, 0.0, 0.5048], ["Ga", 0.6667, 0.3333, 0.5048], ["Ga", 0.8333, 0.6667, 0.5048], ["Ga", 0.8333, 0.1667, 0.5048], ["N", 0.1667, 0.6667, 0.4907], ["N", 0.3333, 1.0, 0.4907], ["N", 0.1667, 0.1667, 0.4907], ["N", 0.3333, 0.5, 0.4907], ["N", 0.5, 0.8333, 0.4907], ["N", 0.5, 0.3333, 0.4907], ["N", 0.6667, 0.6667, 0.4907], ["N", 0.8333, 1.0, 0.4907], ["N", 0.6667, 0.1667, 0.4907], ["N", 0.8333, 0.5, 0.4907], ["N", 0.0, 0.8333, 0.4907], ["N", 1.0, 0.3333, 0.4907], ["Ga", 0.1667, 0.6667, 0.4474], ["Ga", 0.3333, 1.0, 0.4474], ["Ga", 0.1667, 0.1667, 0.4474], ["Ga", 0.3333, 0.5, 0.4474], ["Ga", 0.5, 0.8333, 0.4474], ["Ga", 0.5, 0.3333, 0.4474], ["Ga", 0.6667, 0.6667, 0.4474], ["Ga", 0.8333, 1.0, 0.4474], ["Ga", 0.6667, 0.1667, 0.4474], ["Ga", 0.8333, 0.5, 0.4474], ["Ga", 0.0, 0.8333, 0.4474], ["Ga", 1.0, 0.3333, 0.4474], ["N", 0.0, 0.5, 0.4333], ["N", 0.1667, 0.8333, 0.4333], ["N", 0.0, 0.0, 0.4333], ["N", 0.1667, 0.3333, 0.4333], ["N", 0.3333, 0.6667, 0.4333], ["N", 0.3333, 0.1667, 0.4333], ["N", 0.5, 0.5, 0.4333], ["N", 0.6667, 0.8333, 0.4333], ["N", 0.5, 0.0, 0.4333], ["N", 0.6667, 0.3333, 0.4333], ["N", 0.8333, 0.6667, 0.4333], ["N", 0.8333, 0.1667, 0.4333], ["Ga", 0.0, 0.5, 0.3901], ["Ga", 0.1667, 0.8333, 0.3901], ["Ga", 0.0, 0.0, 0.3901], ["Ga", 0.1667, 0.3333, 0.3901], ["Ga", 0.3333, 0.6667, 0.3901], ["Ga", 0.3333, 0.1667, 0.3901], ["Ga", 0.5, 0.5, 0.3901], ["Ga", 0.6667, 0.8333, 0.3901], ["Ga", 0.5, 0.0, 0.3901], ["Ga", 0.6667, 0.3333, 0.3901], ["Ga", 0.8333, 0.6667, 0.3901], ["Ga", 0.8333, 0.1667, 0.3901], ["N", 0.1667, 0.6667, 0.376], ["N", 0.3333, 1.0, 0.376], ["N", 0.1667, 0.1667, 0.376], ["N", 0.3333, 0.5, 0.376], ["N", 0.5, 0.8333, 0.376], ["N", 0.5, 0.3333, 0.376], ["N", 0.6667, 0.6667, 0.376], ["N", 0.8333, 1.0, 0.376], ["N", 0.6667, 0.1667, 0.376], ["N", 0.8333, 0.5, 0.376], ["N", 0.0, 0.8333, 0.376], ["N", 1.0, 0.3333, 0.376], ["H", 0.3333, 1.0, 0.3535], ["H", 0.1667, 0.1667, 0.3535], ["H", 0.3333, 0.5, 0.3535], ["H", 0.5, 0.8333, 0.3535], ["H", 0.6667, 0.6667, 0.3535], ["H", 0.6667, 0.1667, 0.3535], ["H", 0.8333, 0.5, 0.3535], ["H", 0.0, 0.8333, 0.3535], ["H", 1.0, 0.3333, 0.3535], ["Ga", 0.003, 0.5071, 0.9972], ["Ga", 0.1684, 0.8374, 0.0031], ["Ga", 0.0059, 0.0078, 0.0009], ["Ga", 0.1694, 0.3392, 0.9969], ["Ga", 0.3378, 0.6723, 0.9996], ["Ga", 0.3379, 0.1681, 0.9979], ["Ga", 0.5009, 0.5039, 0.999], ["Ga", 0.6715, 0.8382, 0.0018], ["Ga", 0.5046, 0.0052, 0.001], ["Ga", 0.6717, 0.3376, 0.0015], ["Ga", 0.8284, 0.6641, 0.0021], ["Ga", 0.8339, 0.1686, 0.9981], ["N", 0.1704, 0.6692, 0.0141], ["N", 0.3379, 0.005, 0.0149], ["N", 0.1742, 0.1749, 0.0133], ["N", 0.3347, 0.5033, 0.0132], ["N", 0.5036, 0.8379, 0.0142], ["N", 0.5022, 0.3375, 0.0131], ["N", 0.6646, 0.6685, 0.0151], ["N", 0.8374, 0.0058, 0.0144], ["N", 0.6711, 0.1704, 0.0146], ["N", 0.8386, 0.5026, 0.015], ["N", 0.997, 0.8356, 0.0144], ["N", 0.0014, 0.3372, 0.0117], ["Ga", 0.1669, 0.6659, 0.0571], ["Ga", 0.3346, 0.0017, 0.0575], ["Ga", 0.1687, 0.1689, 0.0565], ["Ga", 0.3332, 0.4999, 0.0565], ["Ga", 0.4999, 0.8337, 0.0573], ["Ga", 0.4997, 0.3337, 0.0566], ["Ga", 0.6658, 0.6664, 0.0577], ["Ga", 0.834, 0.0014, 0.0573], ["Ga", 0.6678, 0.1671, 0.0573], ["Ga", 0.8349, 0.5, 0.0575], ["Ga", 0.999, 0.8338, 0.0575], ["Ga", 0.0003, 0.334, 0.0558], ["N", 0.0, 0.5, 0.0715], ["N", 0.1667, 0.8333, 0.0715], ["N", 0.0, 0.0, 0.0715], ["N", 0.1667, 0.3333, 0.0715], ["N", 0.3333, 0.6667, 0.0715], ["N", 0.3333, 0.1667, 0.0715], ["N", 0.5, 0.5, 0.0715], ["N", 0.6667, 0.8333, 0.0715], ["N", 0.5, 0.0, 0.0715], ["N", 0.6667, 0.3333, 0.0715], ["N", 0.8333, 0.6667, 0.0715], ["N", 0.8333, 0.1667, 0.0715], ["Ga", 0.0, 0.5, 0.1147], ["Ga", 0.1667, 0.8333, 0.1147], ["Ga", 0.0, 0.0, 0.1147], ["Ga", 0.1667, 0.3333, 0.1147], ["Ga", 0.3333, 0.6667, 0.1147], ["Ga", 0.3333, 0.1667, 0.1147], ["Ga", 0.5, 0.5, 0.1147], ["Ga", 0.6667, 0.8333, 0.1147], ["Ga", 0.5, 0.0, 0.1147], ["Ga", 0.6667, 0.3333, 0.1147], ["Ga", 0.8333, 0.6667, 0.1147], ["Ga", 0.8333, 0.1667, 0.1147], ["N", 0.1667, 0.6667, 0.1288], ["N", 0.3333, 1.0, 0.1288], ["N", 0.1667, 0.1667, 0.1288], ["N", 0.3333, 0.5, 0.1288], ["N", 0.5, 0.8333, 0.1288], ["N", 0.5, 0.3333, 0.1288], ["N", 0.6667, 0.6667, 0.1288], ["N", 0.8333, 1.0, 0.1288], ["N", 0.6667, 0.1667, 0.1288], ["N", 0.8333, 0.5, 0.1288], ["N", 0.0, 0.8333, 0.1288], ["N", 1.0, 0.3333, 0.1288], ["Ga", 0.1667, 0.6667, 0.172], ["Ga", 0.3333, 1.0, 0.172], ["Ga", 0.1667, 0.1667, 0.172], ["Ga", 0.3333, 0.5, 0.172], ["Ga", 0.5, 0.8333, 0.172], ["Ga", 0.5, 0.3333, 0.172], ["Ga", 0.6667, 0.6667, 0.172], ["Ga", 0.8333, 1.0, 0.172], ["Ga", 0.6667, 0.1667, 0.172], ["Ga", 0.8333, 0.5, 0.172], ["Ga", 0.0, 0.8333, 0.172], ["Ga", 1.0, 0.3333, 0.172], ["N", 0.0, 0.5, 0.1862], ["N", 0.1667, 0.8333, 0.1862], ["N", 0.0, 0.0, 0.1862], ["N", 0.1667, 0.3333, 0.1862], ["N", 0.3333, 0.6667, 0.1862], ["N", 0.3333, 0.1667, 0.1862], ["N", 0.5, 0.5, 0.1862], ["N", 0.6667, 0.8333, 0.1862], ["N", 0.5, 0.0, 0.1862], ["N", 0.6667, 0.3333, 0.1862], ["N", 0.8333, 0.6667, 0.1862], ["N", 0.8333, 0.1667, 0.1862], ["Ga", 0.0, 0.5, 0.2294], ["Ga", 0.1667, 0.8333, 0.2294], ["Ga", 0.0, 0.0, 0.2294], ["Ga", 0.1667, 0.3333, 0.2294], ["Ga", 0.3333, 0.6667, 0.2294], ["Ga", 0.3333, 0.1667, 0.2294], ["Ga", 0.5, 0.5, 0.2294], ["Ga", 0.6667, 0.8333, 0.2294], ["Ga", 0.5, 0.0, 0.2294], ["Ga", 0.6667, 0.3333, 0.2294], ["Ga", 0.8333, 0.6667, 0.2294], ["Ga", 0.8333, 0.1667, 0.2294], ["N", 0.1667, 0.6667, 0.2435], ["N", 0.3333, 1.0, 0.2435], ["N", 0.1667, 0.1667, 0.2435], ["N", 0.3333, 0.5, 0.2435], ["N", 0.5, 0.8333, 0.2435], ["N", 0.5, 0.3333, 0.2435], ["N", 0.6667, 0.6667, 0.2435], ["N", 0.8333, 1.0, 0.2435], ["N", 0.6667, 0.1667, 0.2435], ["N", 0.8333, 0.5, 0.2435], ["N", 0.0, 0.8333, 0.2435], ["N", 1.0, 0.3333, 0.2435], ["H", 0.3333, 1.0, 0.266], ["H", 0.1667, 0.1667, 0.266], ["H", 0.3333, 0.5, 0.266], ["H", 0.5, 0.8333, 0.266], ["H", 0.6667, 0.6667, 0.266], ["H", 0.6667, 0.1667, 0.266], ["H", 0.8333, 0.5, 0.266], ["H", 0.0, 0.8333, 0.266], ["H", 1.0, 0.3333, 0.266], ["Zr", 0.8486, 0.9942, 0.9339], ["Zr", 0.9409, 0.5933, 0.8024], ["O", 0.4863, 0.9985, 0.6606], ["O", 0.8324, 0.005, 0.7214], ["Zr", 0.5253, 0.6954, 0.9344], ["O", 0.5193, 0.5172, 0.6609], ["O", 0.4502, 0.3606, 0.8452], ["O", 0.7837, 0.1901, 0.8982], ["Y", 0.833, 0.4061, 0.8799], ["Zr", 0.6882, 0.6805, 0.6815], ["Zr", 0.1574, 0.8619, 0.8697], ["O", 0.758, 0.9282, 0.8444], ["Zr", 0.7754, 0.2685, 0.8092], ["Y", 0.4504, 0.1905, 0.8729], ["Y", 0.3433, 0.3435, 0.6855], ["O", 0.6754, 0.8863, 0.9023], ["N", 0.9602, 0.8132, 0.7091], ["N", 0.3178, 0.5409, 0.8361], ["Zr", 0.9629, 0.1229, 0.6904], ["O", 0.7694, 0.4168, 0.7797], ["O", 0.1492, 0.6476, 0.711], ["O", 0.3596, 0.6805, 0.9584], ["O", 0.7972, 0.4519, 0.8345], ["O", 0.9945, 0.1262, 0.9024], ["Y", 0.8057, 0.3119, 0.686], ["O", 0.1667, 0.7627, 0.9054], ["O", 0.0124, 0.0441, 0.9608], ["O", 0.0213, 0.4559, 0.8007], ["O", 0.9877, 0.4908, 0.6612], ["O", 0.5105, 0.0314, 0.8993], ["O", 0.7986, 0.6261, 0.9624], ["O", 0.9014, 0.8527, 0.9178], ["Y", 0.6237, 0.4882, 0.8112], ["O", 0.452, 0.8261, 0.7311], ["O", 0.0208, 0.5398, 0.9568], ["N", 0.303, 0.9736, 0.7154], ["O", 0.15, 0.152, 0.7091], ["N", 0.6186, 0.3166, 0.9048], ["N", 0.1146, 0.7146, 0.8316], ["Y", 0.5719, 0.7673, 0.8169], ["O", 0.832, 0.6929, 0.7951], ["Zr", 0.6389, 0.3494, 0.7423], ["Y", 0.1934, 0.1909, 0.9307], ["Y", 0.0662, 0.3725, 0.7573], ["N", 0.6437, 0.1894, 0.7209], ["O", 0.6141, 0.6354, 0.8461], ["O", 0.3031, 0.9884, 0.7787], ["Zr", 0.6624, 0.023, 0.8712], ["O", 0.4754, 0.3078, 0.7799], ["O", 0.1081, 0.2028, 0.8322], ["Zr", 0.6605, 0.483, 0.9318], ["Zr", 0.2234, 0.6242, 0.8124], ["O", 0.0778, 0.7334, 0.7707], ["O", 0.8236, 0.6394, 0.659], ["Y", 0.6728, 0.0234, 0.748], ["O", 0.304, 0.6383, 0.6585], ["O", 0.2978, 0.4854, 0.7123], ["O", 0.2992, 0.0131, 0.8392], ["O", 0.3215, 0.1524, 0.6614], ["Y", 0.3468, 0.8201, 0.6855], ["Zr", 0.0559, 0.2672, 0.8711], ["Y", 0.4412, 0.6229, 0.7466], ["Zr", 0.6566, 0.1776, 0.9332], ["O", 0.7122, 0.889, 0.7793], ["O", 0.1626, 0.8502, 0.9635], ["O", 0.5132, 0.021, 0.9601], ["O", 0.9979, 0.8707, 0.8525], ["O", 0.0043, 0.0108, 0.6598], ["O", 0.1563, 0.3301, 0.6602], ["O", 0.8051, 0.4844, 0.7142], ["Zr", 0.4245, 0.5178, 0.8722], ["O", 0.0449, 0.4297, 0.8873], ["O", 0.6324, 0.2912, 0.6601], ["O", 0.5015, 0.5732, 0.7884], ["O", 0.9944, 0.3185, 0.7097], ["N", 0.4615, 0.2935, 0.7174], ["O", 0.1796, 0.3573, 0.9556], ["Y", 0.3272, 0.9586, 0.9335], ["O", 0.0232, 0.9951, 0.7774], ["O", 0.3898, 0.813, 0.792], ["O", 0.6091, 0.1136, 0.7856], ["O", 0.8088, 0.1455, 0.957], ["Y", 0.7898, 0.7787, 0.8766], ["O", 0.5131, 0.5233, 0.9574], ["Zr", 0.9733, 0.6546, 0.6912], ["O", 0.3354, 0.154, 0.9571], ["Y", 0.908, 0.0614, 0.8092], ["O", 0.2367, 0.594, 0.7656], ["O", 0.497, 0.8932, 0.843], ["O", 0.2068, 0.3021, 0.7673], ["Y", 0.8461, 0.826, 0.7513], ["O", 0.6031, 0.1677, 0.8413], ["Y", 0.9857, 0.7187, 0.9366], ["Zr", 0.1385, 0.9674, 0.6881], ["O", 0.8706, 0.1956, 0.7782], ["O", 0.864, 0.208, 0.842], ["Y", 0.1733, 0.526, 0.9289], ["O", 0.595, 0.5964, 0.9042], ["O", 0.2527, 0.0462, 0.8974], ["O", 0.6775, 0.3364, 0.9608], ["O", 0.845, 0.1623, 0.6605], ["Y", 0.2857, 0.1614, 0.7509], ["Zr", 0.4785, 0.1453, 0.6911], ["Y", 0.3044, 0.3538, 0.81], ["O", 0.8368, 0.5816, 0.9022], ["Y", 0.1087, 0.9057, 0.806], ["O", 0.6442, 0.6747, 0.7244], ["Zr", 0.2699, 0.8142, 0.7523], ["Zr", 0.1561, 0.4894, 0.6852], ["N", 0.1443, 0.8133, 0.663], ["Zr", 0.4487, 0.0031, 0.8136], ["O", 0.6742, 0.8235, 0.6604], ["O", 0.2555, 0.3377, 0.8899], ["O", 0.6834, 0.8421, 0.9606], ["O", 0.3764, 0.6276, 0.9018]]}, "definitions": "The barrier for holes is the channel's valence edge less the insulator's, and that for electrons is the insulator's conduction edge less the channel's. By our own rule, the glass's valence edge passes over one filled level for every 20 anions, which in oxides usually puts it 0.2 to 0.7 eV under the highest, and with nitrogen can put it further. Its conduction edge passes over up to as many empty levels that are spread over fewer than ten atoms.", "run_times": ["r²SCAN and HSE06 on the channel's crystal (4 atoms): 11 s on 16 vCPUs (Intel Xeon).", "melt, quench and vibrations of the glass with PET-MAD, 6 runs (96 atoms): 1,442 to 2,959 s each on 4 vCPUs (AMD EPYC).", "r²SCAN relaxation of the glass in the DFT code, 6 runs (96 atoms): 143 to 380 s each on 16 vCPUs (AMD EPYC, Intel Xeon).", "levels of the glass in the DFT code, once with HSE06 and twice with dielectric-dependent PBE0, 6 runs (96 atoms): 178 to 672 s each on 16 vCPUs (AMD EPYC, Intel Xeon).", "melt and quench of the insulator on the channel with PET-MAD, 10 runs (283 atoms): 654 to 1,534 s each on 16 vCPUs (AMD EPYC, Intel Xeon).", "r²SCAN relaxation of the stack in the DFT code, 10 runs (373 atoms): 397 to 1,052 s each on 16 vCPUs (AMD EPYC, Intel Xeon)."]}